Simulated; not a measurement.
{"formula": "LiNd2IrO6", "space_group": "P2_1/c", "property": "band gap and magnetic moments under pressure", "method": {"name": "r²SCAN, from cells of slightly less and more volume with the shape and atoms relaxed, at 0 K", "program": "our DFT code", "known_error": "In our tests of r²SCAN on nine mostly stiff crystals without moments, the gap's dE/d ln V was on average 1.0 eV from the measured one and its dE/dP 7 meV per GPa, though a soft crystal's error per GPa can be many times that, and those tests say nothing of a magnet's slopes; none of those tests used our PAW files with 4f in the core."}, "notes": ["With 4f held in the core, the band edges are those of the other electrons, and the real crystal may have a 4f level between them.", "The slopes leave out spin–orbit coupling, which can change them.", "The remaining notes are on the crystal's structure and ground state.", "Nd is calculated as trivalent, with its 4f electrons held in the core, so their moment and levels are left out. Its PAW file is pslibrary's, regenerated with an added f projector that was set by agreement with VASP.", "The ground state's values with spin–orbit coupling are our DFT code's without it, plus the changes that VASP finds in r²SCAN, since our DFT code can't add it with our PAW files that hold 4f electrons in the core.", "The magnetic orders were compared without spin–orbit coupling, which is strong on Ir, and can change which is lowest.", "r²SCAN can choose the wrong magnetic order, or give one to a crystal that really has none."], "caution": "Some of these results are doubtful; see the notes after them.", "values": {"gap_slope_with_pressure_meV_per_GPa": -2.9, "gap_slope_with_log_volume_eV": 0.36, "least_direct_gap_slope_with_log_volume_eV": 0.36, "log_moment_slope_with_log_volume": 0.22, "hydrostatic_bulk_modulus_GPa": 121}, "structure": {"cell": {"a": 5.4, "b": 5.726, "c": 9.342, "beta": 123.53}, "sites": [["Li", "2a", 0, 0, 0], ["Nd", "4e", 0.2296, 0.0693, 0.7457], ["Ir", "2d", 0.5, 0, 0.5], ["O", "4e", 0.1523, 0.1906, 0.4515], ["O", "4e", 0.2747, 0.7162, 0.4527], ["O", "4e", 0.3421, 0.0261, 0.2514]], "relaxed_in": "r²SCAN", "starting_structure": "a measured one from the Crystallography Open Database"}, "ground_state": {"method": "r²SCAN", "program": "our DFT code", "energy_above_hull_meV_per_atom": 0, "band_gap_eV": 0.34, "band_gap_with_spin_orbit_eV": 0.37, "magnetic_order_without_4f_moments": "antiferromagnetic"}, "notes_on_the_results": {"notes": ["With 1% less and more volume (steps of 0.01 in ln V), and the shape and atoms relaxed, in the same magnetic order, the pressure changes by +1.23 and −1.19 GPa, which is a bulk modulus of 121 GPa. Each 1% of volume changes a by 0.30%, b by 0.50% and c by 0.24%, and the angles too.", "The r²SCAN gap changes by −4 meV when squeezed and by +3 meV when stretched, so dE/d ln V is 0.36 eV and dE/dP is −2.9 meV per GPa.", "The gap stays direct, so the least direct gap has nearly the same slope.", "The integral of the spin density's size, which is 0.20 μB per atom, changes by −0.23% when squeezed and by +0.22% when stretched, so d ln m/d ln V is 0.22.", "A slope of under 1 eV in the volume is within the method's error, so even its sign is unsure.", "The remaining notes are on the crystal's structure and ground state.", "The ground state's band edges weren't searched for again with spin–orbit coupling, so its gap with that may be too wide.", "Without a U, the gap in r²SCAN of a compound with moments on an open d shell can be several times too narrow.", "By the formula's charges, its Ir has four 5d electrons, and in an octahedron spin–orbit coupling usually leaves such an ion with no moment (J = 0). So the real crystal may well have no moments on Ir, and no order of them. In our tests K₂OsBr₆ and Ba₂YIrO₆ kept their moments even with the coupling, though both are really non-magnetic (Warzanowski et al., doi:10.1103/PhysRevB.108.125120, 2023; and Hammerath et al., arXiv:1707.06027, 2017)."]}, "run_times": {"this_property": ["Our DFT code, r²SCAN relaxation in a fixed cell, 9 runs (40 atoms, 80 k-points, spin-polarised): from 73 s (1 step) to 3.4 min (6 steps) on 16 vCPUs (AMD EPYC), summing to 19 min.", "Our DFT code, r²SCAN single point with band energies, 3 runs (40 atoms, 80 k-points, spin-polarised): from 61 s to 92 s (both of those: bands at 33 k-points) on 16 vCPUs (AMD EPYC), summing to 3.9 min.", "Together these used 6.2 vCPU-hours."]}}